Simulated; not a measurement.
{"material": "amorphous Ta₀.₈Ba₀.₂O₂.₂ on 4H-SiC", "family": "amorphous insulators on GaN and silicon carbide", "design": {"channel": "4H-SiC", "host": "Ta", "guest": "Ba", "share": 0.2, "nitrogen": 0}, "what": "one periodic stack of amorphous Ta₀.₈Ba₀.₂O₂.₂ and 4H-SiC(0001), with two interfaces", "formula": "Ba6Ta24C120H24O78Si120", "method": "Quenched from the melt with the learned potential PET-MAD, and partly relaxed in r²SCAN with the channel's inner planes held. The barriers use this stack's line-up, HSE06 edges for the channel, and dielectric-dependent PBE0 edges for the vibrating glass. The channel is two mirrored halves, whose backs are capped with hydrogen and face each other across a gap.", "check_against_measurements": {"summary": "Barriers for holes were compared with 18 photoemission values from three groups, mostly of simple oxides on GaN. A change of insulator within one group's values was 0.63 eV off, against 1.03 eV for predicting no change, but among the metal oxides alone it was hardly better than predicting no change. Barriers for electrons failed the same check (1.6 eV off, no better than no change), and oxynitrides, the interface's own dipole and the other properties are unchecked.", "properties": {"barrier for holes": {"bar": "missed, with an error in a change of 0.63 eV, where 0.5 was allowed and predicting no change gives 1.03", "least_change_taken_as_resolved": "0.65 eV"}}, "failed": {"barrier for electrons": "an error in a change of 1.63 eV, against a bar of 0.50 and 1.60 for predicting no change"}}, "known_limit": "Against 12 measured cases on GaN and SiC, ten of this method's conduction edges were within about 0.8 eV, as often high as low. MgO's was about 3 eV too low, and that of an oxide of Al and Ti 1.5 eV too high. So a change in the barrier for electrons between insulators was no better than predicting none.", "caveats": ["By our own rule, a cell is partly crystallised if its cations' strongest Bragg peak is over half a perfect crystal's. Glassy ones have 0.15 to 0.4 of it, and some lie between.", "The hybrid's gaps of these glasses can miss those of real films by about 2 eV either way. Silica's is 9.9 eV against a measured 8.9 (Afanas'ev and Stesmans, 2000), and MgO's barriers on GaN are 2.3 eV for holes and 0.1 for electrons, against a measured 1.2 and 2.8 (Supardan and colleagues, 2019)."], "quench_ps": 13.8, "partly_crystallised": false, "strongest_bragg_peak_of_the_cations": 0.245, "barriers_ev": {"electrons": 0.832, "holes": 1.733}, "r2scan_gap_at_one_k_point_ev": 2.884, "largest_force_left_ev_angstrom": 0.302, "structure_from_learned_potential": {"lattice_angstrom": [[9.228, 5.328, 0.0], [-9.228, 5.328, 0.0], [0.0, 0.0, 46.554]], "sites_fractional": [["Si", 0.9986, 0.5026, 0.5872], ["Si", 0.1663, 0.8284, 0.5909], ["Si", 0.9895, 0.9973, 0.5911], ["Si", 0.1614, 0.3329, 0.5937], ["Si", 0.3362, 0.6715, 0.5891], ["Si", 0.3302, 0.1651, 0.5873], ["Si", 0.5, 0.4981, 0.5898], ["Si", 0.6633, 0.8304, 0.5861], ["Si", 0.4974, 0.0023, 0.5859], ["Si", 0.6652, 0.3334, 0.5881], ["Si", 0.8296, 0.6639, 0.5886], ["Si", 0.8256, 0.1624, 0.5885], ["C", 0.1679, 0.6671, 0.5748], ["C", 0.3267, 0.9969, 0.5747], ["C", 0.1603, 0.166, 0.5778], ["C", 0.3304, 0.4982, 0.5782], ["C", 0.4991, 0.8347, 0.5739], ["C", 0.4973, 0.332, 0.5749], ["C", 0.6637, 0.6634, 0.5746], ["C", 0.8303, 0.9991, 0.5742], ["C", 0.665, 0.1682, 0.5744], ["C", 0.8313, 0.4998, 0.5743], ["C", 0.9993, 0.8334, 0.5778], ["C", 0.9972, 0.3315, 0.5771], ["Si", 0.1672, 0.6673, 0.5346], ["Si", 0.3313, 0.9989, 0.5344], ["Si", 0.1648, 0.1669, 0.5357], ["Si", 0.3321, 0.4989, 0.5358], ["Si", 0.4996, 0.8333, 0.5339], ["Si", 0.4997, 0.3334, 0.5345], ["Si", 0.666, 0.6656, 0.5344], ["Si", 0.8333, 0.0, 0.5343], ["Si", 0.6668, 0.1672, 0.5342], ["Si", 0.8329, 0.5001, 0.5343], ["Si", 0.0003, 0.8337, 0.5357], ["Si", 0.0002, 0.3328, 0.5354], ["C", 0.1667, 0.5, 0.5212], ["C", 0.3333, 0.8333, 0.5212], ["C", 0.1667, 1.0, 0.5212], ["C", 0.3333, 0.3333, 0.5212], ["C", 0.5, 0.6667, 0.5212], ["C", 0.5, 0.1667, 0.5212], ["C", 0.6667, 0.5, 0.5212], ["C", 0.8333, 0.8333, 0.5212], ["C", 0.6667, 1.0, 0.5212], ["C", 0.8333, 0.3333, 0.5212], ["C", 0.0, 0.6667, 0.5212], ["C", 0.0, 0.1667, 0.5212], ["Si", 0.1667, 0.5, 0.4805], ["Si", 0.3333, 0.8333, 0.4805], ["Si", 0.1667, 1.0, 0.4805], ["Si", 0.3333, 0.3333, 0.4805], ["Si", 0.5, 0.6667, 0.4805], ["Si", 0.5, 0.1667, 0.4805], ["Si", 0.6667, 0.5, 0.4805], ["Si", 0.8333, 0.8333, 0.4805], ["Si", 0.6667, 1.0, 0.4805], ["Si", 0.8333, 0.3333, 0.4805], ["Si", 0.0, 0.6667, 0.4805], ["Si", 0.0, 0.1667, 0.4805], ["C", 0.1667, 0.6667, 0.4669], ["C", 0.3333, 0.0, 0.4669], ["C", 0.1667, 0.1667, 0.4669], ["C", 0.3333, 0.5, 0.4669], ["C", 0.5, 0.8333, 0.4669], ["C", 0.5, 0.3333, 0.4669], ["C", 0.6667, 0.6667, 0.4669], ["C", 0.8333, 0.0, 0.4669], ["C", 0.6667, 0.1667, 0.4669], ["C", 0.8333, 0.5, 0.4669], ["C", 0.0, 0.8333, 0.4669], ["C", 0.0, 0.3333, 0.4669], ["Si", 0.1667, 0.6667, 0.4264], ["Si", 0.3333, 0.0, 0.4264], ["Si", 0.1667, 0.1667, 0.4264], ["Si", 0.3333, 0.5, 0.4264], ["Si", 0.5, 0.8333, 0.4264], ["Si", 0.5, 0.3333, 0.4264], ["Si", 0.6667, 0.6667, 0.4264], ["Si", 0.8333, 0.0, 0.4264], ["Si", 0.6667, 0.1667, 0.4264], ["Si", 0.8333, 0.5, 0.4264], ["Si", 0.0, 0.8333, 0.4264], ["Si", 0.0, 0.3333, 0.4264], ["C", 1.0, 0.5, 0.413], ["C", 0.1667, 0.8333, 0.413], ["C", 0.0, 0.0, 0.413], ["C", 0.1667, 0.3333, 0.413], ["C", 0.3333, 0.6667, 0.413], ["C", 0.3333, 0.1667, 0.413], ["C", 0.5, 0.5, 0.413], ["C", 0.6667, 0.8333, 0.413], ["C", 0.5, 1.0, 0.413], ["C", 0.6667, 0.3333, 0.413], ["C", 0.8333, 0.6667, 0.413], ["C", 0.8333, 0.1667, 0.413], ["Si", 1.0, 0.5, 0.3723], ["Si", 0.1667, 0.8333, 0.3723], ["Si", 0.0, 0.0, 0.3723], ["Si", 0.1667, 0.3333, 0.3723], ["Si", 0.3333, 0.6667, 0.3723], ["Si", 0.3333, 0.1667, 0.3723], ["Si", 0.5, 0.5, 0.3723], ["Si", 0.6667, 0.8333, 0.3723], ["Si", 0.5, 1.0, 0.3723], ["Si", 0.6667, 0.3333, 0.3723], ["Si", 0.8333, 0.6667, 0.3723], ["Si", 0.8333, 0.1667, 0.3723], ["C", 0.1667, 0.6667, 0.3588], ["C", 0.3333, 0.0, 0.3588], ["C", 0.1667, 0.1667, 0.3588], ["C", 0.3333, 0.5, 0.3588], ["C", 0.5, 0.8333, 0.3588], ["C", 0.5, 0.3333, 0.3588], ["C", 0.6667, 0.6667, 0.3588], ["C", 0.8333, 0.0, 0.3588], ["C", 0.6667, 0.1667, 0.3588], ["C", 0.8333, 0.5, 0.3588], ["C", 0.0, 0.8333, 0.3588], ["C", 0.0, 0.3333, 0.3588], ["H", 0.1667, 0.6667, 0.3358], ["H", 0.3333, 0.0, 0.3358], ["H", 0.1667, 0.1667, 0.3358], ["H", 0.3333, 0.5, 0.3358], ["H", 0.5, 0.8333, 0.3358], ["H", 0.5, 0.3333, 0.3358], ["H", 0.6667, 0.6667, 0.3358], ["H", 0.8333, 0.0, 0.3358], ["H", 0.6667, 0.1667, 0.3358], ["H", 0.8333, 0.5, 0.3358], ["H", 0.0, 0.8333, 0.3358], ["H", 0.0, 0.3333, 0.3358], ["Si", 0.9994, 0.5031, 1.0], ["Si", 0.1743, 0.84, 0.9977], ["Si", 0.0021, 0.0039, 0.0001], ["Si", 0.1703, 0.3357, 0.9998], ["Si", 0.3312, 0.6651, 0.9996], ["Si", 0.3336, 0.1678, 0.0009], ["Si", 0.5016, 0.5047, 0.0009], ["Si", 0.671, 0.8366, 0.0004], ["Si", 0.5009, 0.0036, 0.9992], ["Si", 0.6692, 0.3377, 0.9999], ["Si", 0.8331, 0.6667, 0.0007], ["Si", 0.8335, 0.1658, 0.9998], ["C", 0.1677, 0.6699, 0.0127], ["C", 0.3362, 0.0033, 0.014], ["C", 0.1674, 0.169, 0.0139], ["C", 0.3336, 0.5011, 0.014], ["C", 0.5008, 0.8342, 0.0121], ["C", 0.5005, 0.336, 0.0132], ["C", 0.6685, 0.6697, 0.0142], ["C", 0.8353, 0.0016, 0.014], ["C", 0.6685, 0.1688, 0.013], ["C", 0.8348, 0.5027, 0.0145], ["C", 0.0029, 0.8357, 0.0119], ["C", 0.0017, 0.3348, 0.0122], ["Si", 0.1668, 0.6676, 0.0536], ["Si", 0.3338, 0.0003, 0.054], ["Si", 0.1666, 0.1671, 0.0542], ["Si", 0.3331, 0.5, 0.0543], ["Si", 0.4999, 0.8334, 0.0535], ["Si", 0.5001, 0.3337, 0.0539], ["Si", 0.667, 0.6672, 0.0544], ["Si", 0.8336, 0.0001, 0.0543], ["Si", 0.6668, 0.167, 0.0537], ["Si", 0.8337, 0.5005, 0.0544], ["Si", 0.0009, 0.8337, 0.0534], ["Si", 0.0003, 0.3335, 0.0536], ["C", 0.1667, 0.5, 0.0675], ["C", 0.3333, 0.8333, 0.0675], ["C", 0.1667, 1.0, 0.0675], ["C", 0.3333, 0.3333, 0.0675], ["C", 0.5, 0.6667, 0.0675], ["C", 0.5, 0.1667, 0.0675], ["C", 0.6667, 0.5, 0.0675], ["C", 0.8333, 0.8333, 0.0675], ["C", 0.6667, 1.0, 0.0675], ["C", 0.8333, 0.3333, 0.0675], ["C", 0.0, 0.6667, 0.0675], ["C", 0.0, 0.1667, 0.0675], ["Si", 0.1667, 0.5, 0.1082], ["Si", 0.3333, 0.8333, 0.1082], ["Si", 0.1667, 1.0, 0.1082], ["Si", 0.3333, 0.3333, 0.1082], ["Si", 0.5, 0.6667, 0.1082], ["Si", 0.5, 0.1667, 0.1082], ["Si", 0.6667, 0.5, 0.1082], ["Si", 0.8333, 0.8333, 0.1082], ["Si", 0.6667, 1.0, 0.1082], ["Si", 0.8333, 0.3333, 0.1082], ["Si", 0.0, 0.6667, 0.1082], ["Si", 0.0, 0.1667, 0.1082], ["C", 0.1667, 0.6667, 0.1217], ["C", 0.3333, 0.0, 0.1217], ["C", 0.1667, 0.1667, 0.1217], ["C", 0.3333, 0.5, 0.1217], ["C", 0.5, 0.8333, 0.1217], ["C", 0.5, 0.3333, 0.1217], ["C", 0.6667, 0.6667, 0.1217], ["C", 0.8333, 0.0, 0.1217], ["C", 0.6667, 0.1667, 0.1217], ["C", 0.8333, 0.5, 0.1217], ["C", 0.0, 0.8333, 0.1217], ["C", 0.0, 0.3333, 0.1217], ["Si", 0.1667, 0.6667, 0.1623], ["Si", 0.3333, 0.0, 0.1623], ["Si", 0.1667, 0.1667, 0.1623], ["Si", 0.3333, 0.5, 0.1623], ["Si", 0.5, 0.8333, 0.1623], ["Si", 0.5, 0.3333, 0.1623], ["Si", 0.6667, 0.6667, 0.1623], ["Si", 0.8333, 0.0, 0.1623], ["Si", 0.6667, 0.1667, 0.1623], ["Si", 0.8333, 0.5, 0.1623], ["Si", 0.0, 0.8333, 0.1623], ["Si", 0.0, 0.3333, 0.1623], ["C", 1.0, 0.5, 0.1757], ["C", 0.1667, 0.8333, 0.1757], ["C", 0.0, 0.0, 0.1757], ["C", 0.1667, 0.3333, 0.1757], ["C", 0.3333, 0.6667, 0.1757], ["C", 0.3333, 0.1667, 0.1757], ["C", 0.5, 0.5, 0.1757], ["C", 0.6667, 0.8333, 0.1757], ["C", 0.5, 1.0, 0.1757], ["C", 0.6667, 0.3333, 0.1757], ["C", 0.8333, 0.6667, 0.1757], ["C", 0.8333, 0.1667, 0.1757], ["Si", 1.0, 0.5, 0.2163], ["Si", 0.1667, 0.8333, 0.2163], ["Si", 0.0, 0.0, 0.2163], ["Si", 0.1667, 0.3333, 0.2163], ["Si", 0.3333, 0.6667, 0.2163], ["Si", 0.3333, 0.1667, 0.2163], ["Si", 0.5, 0.5, 0.2163], ["Si", 0.6667, 0.8333, 0.2163], ["Si", 0.5, 1.0, 0.2163], ["Si", 0.6667, 0.3333, 0.2163], ["Si", 0.8333, 0.6667, 0.2163], ["Si", 0.8333, 0.1667, 0.2163], ["C", 0.1667, 0.6667, 0.2299], ["C", 0.3333, 0.0, 0.2299], ["C", 0.1667, 0.1667, 0.2299], ["C", 0.3333, 0.5, 0.2299], ["C", 0.5, 0.8333, 0.2299], ["C", 0.5, 0.3333, 0.2299], ["C", 0.6667, 0.6667, 0.2299], ["C", 0.8333, 0.0, 0.2299], ["C", 0.6667, 0.1667, 0.2299], ["C", 0.8333, 0.5, 0.2299], ["C", 0.0, 0.8333, 0.2299], ["C", 0.0, 0.3333, 0.2299], ["H", 0.1667, 0.6667, 0.2529], ["H", 0.3333, 0.0, 0.2529], ["H", 0.1667, 0.1667, 0.2529], ["H", 0.3333, 0.5, 0.2529], ["H", 0.5, 0.8333, 0.2529], ["H", 0.5, 0.3333, 0.2529], ["H", 0.6667, 0.6667, 0.2529], ["H", 0.8333, 0.0, 0.2529], ["H", 0.6667, 0.1667, 0.2529], ["H", 0.8333, 0.5, 0.2529], ["H", 0.0, 0.8333, 0.2529], ["H", 0.0, 0.3333, 0.2529], ["O", 0.0082, 0.0237, 0.9647], ["O", 0.0215, 0.4606, 0.736], ["Ta", 0.4966, 0.3527, 0.8886], ["O", 0.4575, 0.9178, 0.7504], ["O", 0.7321, 0.0834, 0.7265], ["O", 0.3246, 0.3294, 0.9184], ["O", 0.8291, 0.1418, 0.9649], ["O", 0.5031, 0.6537, 0.9204], ["Ta", 0.6704, 0.6624, 0.9382], ["O", 0.2475, 0.438, 0.6994], ["O", 0.5306, 0.325, 0.6741], ["O", 0.6652, 0.3525, 0.8742], ["O", 0.725, 0.4288, 0.7762], ["Ta", 0.6741, 0.495, 0.6484], ["O", 0.0994, 0.3112, 0.7756], ["O", 0.5728, 0.9108, 0.6645], ["O", 0.4859, 0.0075, 0.6205], ["O", 0.3539, 0.8525, 0.9108], ["O", 0.2453, 0.712, 0.6735], ["O", 0.0053, 0.135, 0.9163], ["O", 0.3156, 0.6397, 0.9647], ["O", 0.8748, 0.5991, 0.8268], ["O", 0.6803, 0.3545, 0.9659], ["Ta", 0.1055, 0.31, 0.6717], ["Ta", 0.3859, 0.0672, 0.8395], ["O", 0.0487, 0.2165, 0.7197], ["O", 0.3395, 0.1471, 0.8016], ["O", 0.0308, 0.7765, 0.6758], ["O", 0.6927, 0.842, 0.9647], ["O", 0.3196, 0.5494, 0.8212], ["Ta", 0.3595, 0.9864, 0.9339], ["O", 0.9094, 0.146, 0.6755], ["O", 0.8433, 0.517, 0.6706], ["Ta", 0.1571, 0.4125, 0.7398], ["O", 0.4916, 0.1641, 0.9139], ["O", 0.6669, 0.3436, 0.6229], ["O", 0.5681, 0.5255, 0.8023], ["O", 0.8038, 0.1388, 0.6235], ["O", 0.1789, 0.8126, 0.6263], ["Ba", 0.4796, 0.6824, 0.7005], ["O", 0.9487, 0.6267, 0.9136], ["O", 0.3156, 0.1597, 0.9657], ["O", 0.8174, 0.648, 0.6237], ["O", 0.1935, 0.0162, 0.9172], ["Ta", 0.7877, 0.4156, 0.8131], ["O", 0.5672, 0.7798, 0.7882], ["Ta", 0.3591, 0.9993, 0.7724], ["O", 0.8283, 0.6204, 0.7268], ["Ta", 0.7838, 0.9801, 0.6469], ["O", 0.6717, 0.6211, 0.678], ["O", 0.9726, 0.1049, 0.8234], ["O", 0.3765, 0.3872, 0.7676], ["O", 0.1518, 0.3308, 0.63], ["O", 0.7119, 0.0969, 0.7883], ["O", 0.1872, 0.3379, 0.9638], ["Ba", 0.9729, 0.7827, 0.8738], ["O", 0.8133, 0.6544, 0.9653], ["O", 0.3573, 0.7026, 0.6236], ["O", 0.6883, 0.8303, 0.7352], ["O", 0.5203, 0.4956, 0.6248], ["Ta", 0.6929, 0.1925, 0.8864], ["O", 0.2213, 0.9145, 0.8515], ["O", 0.816, 0.3169, 0.9177], ["O", 0.9629, 0.9085, 0.7216], ["O", 0.8418, 0.2261, 0.8641], ["O", 0.5881, 0.2856, 0.8212], ["Ta", 0.3561, 0.1693, 0.6619], ["O", 0.3341, 0.1665, 0.6227], ["Ta", 0.4976, 0.3277, 0.7852], ["O", 0.666, 0.8294, 0.6211], ["O", 0.9201, 0.3491, 0.8105], ["Ta", 0.8213, 0.0149, 0.9348], ["Ba", 0.749, 0.3443, 0.7202], ["O", 0.5055, 0.5284, 0.9659], ["Ta", 0.8402, 0.4765, 0.9375], ["O", 0.17, 0.893, 0.7658], ["Ba", 0.8911, 0.772, 0.7734], ["Ta", 0.3906, 0.8639, 0.6493], ["Ta", 0.0509, 0.6214, 0.6572], ["Ta", 0.1752, 0.1527, 0.9374], ["O", 0.9524, 0.9935, 0.6261], ["O", 0.8024, 0.8326, 0.9174], ["O", 0.4848, 0.1965, 0.7549], ["Ta", 0.8665, 0.7411, 0.6966], ["O", 0.1999, 0.861, 0.9636], ["O", 0.0401, 0.4439, 0.6716], ["O", 0.4944, 0.5041, 0.8729], ["O", 0.4944, 0.0053, 0.9644], ["O", 0.4047, 0.9499, 0.8079], ["Ba", 0.4386, 0.7528, 0.87], ["Ta", 0.8762, 0.0323, 0.717], ["O", 0.361, 0.21, 0.8627], ["O", 0.3579, 0.0041, 0.6727], ["Ta", 0.9233, 0.1775, 0.7937], ["O", 0.8006, 0.8894, 0.6823], ["O", 0.8817, 0.0311, 0.7634], ["Ta", 0.4264, 0.5753, 0.7894], ["O", 0.6946, 0.0252, 0.9098], ["O", 0.2041, 0.1869, 0.6752], ["O", 0.3256, 0.5871, 0.754], ["O", 0.9851, 0.5023, 0.9652], ["Ba", 0.125, 0.3166, 0.8605], ["O", 0.2156, 0.5125, 0.9056], ["Ta", 0.3177, 0.5122, 0.9358], ["O", 0.5283, 0.0508, 0.8619], ["O", 0.005, 0.5235, 0.6217], ["O", 0.6592, 0.4998, 0.9201], ["Ta", 0.6401, 0.9411, 0.7612]]}, "structure_after_r2scan": {"lattice_angstrom": [[9.228, 5.328, 0.0], [-9.228, 5.328, 0.0], [0.0, 0.0, 46.554]], "sites_fractional": [["Si", 0.0, 0.5015, 0.5873], ["Si", 0.1685, 0.8269, 0.591], ["Si", 0.9931, 0.9968, 0.5904], ["Si", 0.164, 0.3331, 0.5924], ["Si", 0.3385, 0.6709, 0.5888], ["Si", 0.3327, 0.1642, 0.5872], ["Si", 0.5016, 0.4976, 0.5893], ["Si", 0.6659, 0.8303, 0.5863], ["Si", 0.4996, 0.0012, 0.5861], ["Si", 0.6675, 0.3328, 0.588], ["Si", 0.8307, 0.6631, 0.5886], ["Si", 0.8282, 0.1614, 0.589], ["C", 0.1692, 0.6656, 0.5748], ["C", 0.3292, 0.9961, 0.5748], ["C", 0.1633, 0.1657, 0.5774], ["C", 0.3326, 0.4982, 0.5777], ["C", 0.5016, 0.8345, 0.5739], ["C", 0.4991, 0.3313, 0.5748], ["C", 0.6653, 0.6635, 0.5745], ["C", 0.8324, 0.9988, 0.5742], ["C", 0.6673, 0.1672, 0.5747], ["C", 0.8331, 0.4994, 0.5743], ["C", 0.001, 0.8322, 0.5777], ["C", 0.9982, 0.3307, 0.577], ["Si", 0.1675, 0.667, 0.5346], ["Si", 0.3316, 0.9985, 0.5345], ["Si", 0.1653, 0.1667, 0.5355], ["Si", 0.3326, 0.4991, 0.5356], ["Si", 0.5002, 0.8334, 0.534], ["Si", 0.5001, 0.3333, 0.5345], ["Si", 0.6663, 0.6656, 0.5344], ["Si", 0.8334, 0.0, 0.5343], ["Si", 0.6672, 0.1671, 0.5343], ["Si", 0.8331, 0.5, 0.5343], ["Si", 0.0006, 0.8333, 0.5356], ["Si", 0.9999, 0.3324, 0.5353], ["C", 0.1667, 0.5, 0.5212], ["C", 0.3333, 0.8333, 0.5212], ["C", 0.1667, 1.0, 0.5212], ["C", 0.3333, 0.3333, 0.5212], ["C", 0.5, 0.6667, 0.5212], ["C", 0.5, 0.1667, 0.5212], ["C", 0.6667, 0.5, 0.5212], ["C", 0.8333, 0.8333, 0.5212], ["C", 0.6667, 1.0, 0.5212], ["C", 0.8333, 0.3333, 0.5212], ["C", 0.0, 0.6667, 0.5212], ["C", 0.0, 0.1667, 0.5212], ["Si", 0.1667, 0.5, 0.4805], ["Si", 0.3333, 0.8333, 0.4805], ["Si", 0.1667, 1.0, 0.4805], ["Si", 0.3333, 0.3333, 0.4805], ["Si", 0.5, 0.6667, 0.4805], ["Si", 0.5, 0.1667, 0.4805], ["Si", 0.6667, 0.5, 0.4805], ["Si", 0.8333, 0.8333, 0.4805], ["Si", 0.6667, 1.0, 0.4805], ["Si", 0.8333, 0.3333, 0.4805], ["Si", 0.0, 0.6667, 0.4805], ["Si", 0.0, 0.1667, 0.4805], ["C", 0.1667, 0.6667, 0.4669], ["C", 0.3333, 0.0, 0.4669], ["C", 0.1667, 0.1667, 0.4669], ["C", 0.3333, 0.5, 0.4669], ["C", 0.5, 0.8333, 0.4669], ["C", 0.5, 0.3333, 0.4669], ["C", 0.6667, 0.6667, 0.4669], ["C", 0.8333, 0.0, 0.4669], ["C", 0.6667, 0.1667, 0.4669], ["C", 0.8333, 0.5, 0.4669], ["C", 0.0, 0.8333, 0.4669], ["C", 0.0, 0.3333, 0.4669], ["Si", 0.1667, 0.6667, 0.4264], ["Si", 0.3333, 0.0, 0.4264], ["Si", 0.1667, 0.1667, 0.4264], ["Si", 0.3333, 0.5, 0.4264], ["Si", 0.5, 0.8333, 0.4264], ["Si", 0.5, 0.3333, 0.4264], ["Si", 0.6667, 0.6667, 0.4264], ["Si", 0.8333, 0.0, 0.4264], ["Si", 0.6667, 0.1667, 0.4264], ["Si", 0.8333, 0.5, 0.4264], ["Si", 0.0, 0.8333, 0.4264], ["Si", 0.0, 0.3333, 0.4264], ["C", 1.0, 0.5, 0.413], ["C", 0.1667, 0.8333, 0.413], ["C", 0.0, 0.0, 0.413], ["C", 0.1667, 0.3333, 0.413], ["C", 0.3333, 0.6667, 0.413], ["C", 0.3333, 0.1667, 0.413], ["C", 0.5, 0.5, 0.413], ["C", 0.6667, 0.8333, 0.413], ["C", 0.5, 1.0, 0.413], ["C", 0.6667, 0.3333, 0.413], ["C", 0.8333, 0.6667, 0.413], ["C", 0.8333, 0.1667, 0.413], ["Si", 1.0, 0.5, 0.3723], ["Si", 0.1667, 0.8333, 0.3723], ["Si", 0.0, 0.0, 0.3723], ["Si", 0.1667, 0.3333, 0.3723], ["Si", 0.3333, 0.6667, 0.3723], ["Si", 0.3333, 0.1667, 0.3723], ["Si", 0.5, 0.5, 0.3723], ["Si", 0.6667, 0.8333, 0.3723], ["Si", 0.5, 1.0, 0.3723], ["Si", 0.6667, 0.3333, 0.3723], ["Si", 0.8333, 0.6667, 0.3723], ["Si", 0.8333, 0.1667, 0.3723], ["C", 0.1667, 0.6667, 0.3588], ["C", 0.3333, 0.0, 0.3588], ["C", 0.1667, 0.1667, 0.3588], ["C", 0.3333, 0.5, 0.3588], ["C", 0.5, 0.8333, 0.3588], ["C", 0.5, 0.3333, 0.3588], ["C", 0.6667, 0.6667, 0.3588], ["C", 0.8333, 0.0, 0.3588], ["C", 0.6667, 0.1667, 0.3588], ["C", 0.8333, 0.5, 0.3588], ["C", 0.0, 0.8333, 0.3588], ["C", 0.0, 0.3333, 0.3588], ["H", 0.1667, 0.6667, 0.3358], ["H", 0.3333, 0.0, 0.3358], ["H", 0.1667, 0.1667, 0.3358], ["H", 0.3333, 0.5, 0.3358], ["H", 0.5, 0.8333, 0.3358], ["H", 0.5, 0.3333, 0.3358], ["H", 0.6667, 0.6667, 0.3358], ["H", 0.8333, 0.0, 0.3358], ["H", 0.6667, 0.1667, 0.3358], ["H", 0.8333, 0.5, 0.3358], ["H", 0.0, 0.8333, 0.3358], ["H", 0.0, 0.3333, 0.3358], ["Si", 0.9982, 0.5014, 0.0001], ["Si", 0.1724, 0.8379, 0.9982], ["Si", 0.0006, 0.0022, 0.0004], ["Si", 0.1694, 0.3344, 0.9999], ["Si", 0.3297, 0.6637, 0.9997], ["Si", 0.3328, 0.1662, 0.0011], ["Si", 0.5002, 0.5035, 0.0008], ["Si", 0.6698, 0.8357, 0.0003], ["Si", 0.5, 0.0024, 0.9995], ["Si", 0.668, 0.3363, 0.9997], ["Si", 0.8317, 0.665, 0.0007], ["Si", 0.8322, 0.1645, 0.9998], ["C", 0.1664, 0.6683, 0.0128], ["C", 0.335, 0.0018, 0.0141], ["C", 0.1666, 0.1677, 0.0139], ["C", 0.3328, 0.5002, 0.014], ["C", 0.4998, 0.8331, 0.0119], ["C", 0.4997, 0.335, 0.0129], ["C", 0.6674, 0.6687, 0.014], ["C", 0.8342, 0.0006, 0.014], ["C", 0.6675, 0.1679, 0.0129], ["C", 0.8336, 0.5013, 0.0144], ["C", 0.0015, 0.8342, 0.0119], ["C", 0.0007, 0.3335, 0.0122], ["Si", 0.1665, 0.6672, 0.0536], ["Si", 0.3336, 0.0, 0.0541], ["Si", 0.1665, 0.1669, 0.0542], ["Si", 0.3329, 0.4997, 0.0542], ["Si", 0.4997, 0.8331, 0.0535], ["Si", 0.4999, 0.3335, 0.0539], ["Si", 0.6667, 0.667, 0.0543], ["Si", 0.8334, 0.9999, 0.0543], ["Si", 0.6667, 0.1668, 0.0537], ["Si", 0.8334, 0.5002, 0.0543], ["Si", 0.0005, 0.8333, 0.0535], ["Si", 0.0001, 0.3332, 0.0536], ["C", 0.1667, 0.5, 0.0675], ["C", 0.3333, 0.8333, 0.0675], ["C", 0.1667, 1.0, 0.0675], ["C", 0.3333, 0.3333, 0.0675], ["C", 0.5, 0.6667, 0.0675], ["C", 0.5, 0.1667, 0.0675], ["C", 0.6667, 0.5, 0.0675], ["C", 0.8333, 0.8333, 0.0675], ["C", 0.6667, 1.0, 0.0675], ["C", 0.8333, 0.3333, 0.0675], ["C", 0.0, 0.6667, 0.0675], ["C", 0.0, 0.1667, 0.0675], ["Si", 0.1667, 0.5, 0.1082], ["Si", 0.3333, 0.8333, 0.1082], ["Si", 0.1667, 1.0, 0.1082], ["Si", 0.3333, 0.3333, 0.1082], ["Si", 0.5, 0.6667, 0.1082], ["Si", 0.5, 0.1667, 0.1082], ["Si", 0.6667, 0.5, 0.1082], ["Si", 0.8333, 0.8333, 0.1082], ["Si", 0.6667, 1.0, 0.1082], ["Si", 0.8333, 0.3333, 0.1082], ["Si", 0.0, 0.6667, 0.1082], ["Si", 0.0, 0.1667, 0.1082], ["C", 0.1667, 0.6667, 0.1217], ["C", 0.3333, 0.0, 0.1217], ["C", 0.1667, 0.1667, 0.1217], ["C", 0.3333, 0.5, 0.1217], ["C", 0.5, 0.8333, 0.1217], ["C", 0.5, 0.3333, 0.1217], ["C", 0.6667, 0.6667, 0.1217], ["C", 0.8333, 0.0, 0.1217], ["C", 0.6667, 0.1667, 0.1217], ["C", 0.8333, 0.5, 0.1217], ["C", 0.0, 0.8333, 0.1217], ["C", 0.0, 0.3333, 0.1217], ["Si", 0.1667, 0.6667, 0.1623], ["Si", 0.3333, 0.0, 0.1623], ["Si", 0.1667, 0.1667, 0.1623], ["Si", 0.3333, 0.5, 0.1623], ["Si", 0.5, 0.8333, 0.1623], ["Si", 0.5, 0.3333, 0.1623], ["Si", 0.6667, 0.6667, 0.1623], ["Si", 0.8333, 0.0, 0.1623], ["Si", 0.6667, 0.1667, 0.1623], ["Si", 0.8333, 0.5, 0.1623], ["Si", 0.0, 0.8333, 0.1623], ["Si", 0.0, 0.3333, 0.1623], ["C", 1.0, 0.5, 0.1757], ["C", 0.1667, 0.8333, 0.1757], ["C", 0.0, 0.0, 0.1757], ["C", 0.1667, 0.3333, 0.1757], ["C", 0.3333, 0.6667, 0.1757], ["C", 0.3333, 0.1667, 0.1757], ["C", 0.5, 0.5, 0.1757], ["C", 0.6667, 0.8333, 0.1757], ["C", 0.5, 1.0, 0.1757], ["C", 0.6667, 0.3333, 0.1757], ["C", 0.8333, 0.6667, 0.1757], ["C", 0.8333, 0.1667, 0.1757], ["Si", 1.0, 0.5, 0.2163], ["Si", 0.1667, 0.8333, 0.2163], ["Si", 0.0, 0.0, 0.2163], ["Si", 0.1667, 0.3333, 0.2163], ["Si", 0.3333, 0.6667, 0.2163], ["Si", 0.3333, 0.1667, 0.2163], ["Si", 0.5, 0.5, 0.2163], ["Si", 0.6667, 0.8333, 0.2163], ["Si", 0.5, 1.0, 0.2163], ["Si", 0.6667, 0.3333, 0.2163], ["Si", 0.8333, 0.6667, 0.2163], ["Si", 0.8333, 0.1667, 0.2163], ["C", 0.1667, 0.6667, 0.2299], ["C", 0.3333, 0.0, 0.2299], ["C", 0.1667, 0.1667, 0.2299], ["C", 0.3333, 0.5, 0.2299], ["C", 0.5, 0.8333, 0.2299], ["C", 0.5, 0.3333, 0.2299], ["C", 0.6667, 0.6667, 0.2299], ["C", 0.8333, 0.0, 0.2299], ["C", 0.6667, 0.1667, 0.2299], ["C", 0.8333, 0.5, 0.2299], ["C", 0.0, 0.8333, 0.2299], ["C", 0.0, 0.3333, 0.2299], ["H", 0.1667, 0.6667, 0.2529], ["H", 0.3333, 0.0, 0.2529], ["H", 0.1667, 0.1667, 0.2529], ["H", 0.3333, 0.5, 0.2529], ["H", 0.5, 0.8333, 0.2529], ["H", 0.5, 0.3333, 0.2529], ["H", 0.6667, 0.6667, 0.2529], ["H", 0.8333, 0.0, 0.2529], ["H", 0.6667, 0.1667, 0.2529], ["H", 0.8333, 0.5, 0.2529], ["H", 0.0, 0.8333, 0.2529], ["H", 0.0, 0.3333, 0.2529], ["O", 0.0053, 0.0207, 0.9647], ["O", 0.0317, 0.4157, 0.7401], ["Ta", 0.4852, 0.347, 0.889], ["O", 0.4913, 0.8908, 0.7537], ["O", 0.7675, 0.0692, 0.7312], ["O", 0.3231, 0.3263, 0.919], ["O", 0.8277, 0.1411, 0.9647], ["O", 0.5015, 0.6533, 0.9203], ["Ta", 0.6697, 0.6622, 0.9382], ["O", 0.2461, 0.421, 0.699], ["O", 0.5265, 0.3188, 0.6726], ["O", 0.6542, 0.3533, 0.8754], ["O", 0.7541, 0.4012, 0.7833], ["Ta", 0.671, 0.4907, 0.6479], ["O", 0.1385, 0.274, 0.7775], ["O", 0.5828, 0.9055, 0.6657], ["O", 0.4933, 0.004, 0.6209], ["O", 0.3487, 0.8463, 0.9121], ["O", 0.2535, 0.7048, 0.6731], ["O", 0.0062, 0.1358, 0.9168], ["O", 0.3124, 0.6385, 0.9646], ["O", 0.9019, 0.5479, 0.8345], ["O", 0.6785, 0.3521, 0.9654], ["Ta", 0.1092, 0.3072, 0.6696], ["Ta", 0.3886, 0.0539, 0.8392], ["O", 0.0769, 0.1808, 0.7234], ["O", 0.3609, 0.1272, 0.8005], ["O", 0.0381, 0.7705, 0.6761], ["O", 0.692, 0.8413, 0.9645], ["O", 0.3307, 0.5284, 0.8196], ["Ta", 0.3539, 0.9798, 0.9352], ["O", 0.9201, 0.1425, 0.6777], ["O", 0.8447, 0.5211, 0.6709], ["Ta", 0.1744, 0.3765, 0.7415], ["O", 0.4966, 0.1593, 0.9135], ["O", 0.6711, 0.3429, 0.6229], ["O", 0.5639, 0.4777, 0.8106], ["O", 0.8122, 0.1367, 0.6243], ["O", 0.1824, 0.8095, 0.6264], ["Ba", 0.4758, 0.6744, 0.7035], ["O", 0.9485, 0.6308, 0.9152], ["O", 0.3149, 0.155, 0.9658], ["O", 0.8153, 0.6456, 0.6236], ["O", 0.1961, 0.0169, 0.9175], ["Ta", 0.8149, 0.3621, 0.8228], ["O", 0.6025, 0.7422, 0.7879], ["Ta", 0.3927, 0.9794, 0.7737], ["O", 0.8313, 0.5906, 0.727], ["Ta", 0.7958, 0.9769, 0.6472], ["O", 0.6668, 0.6122, 0.6789], ["O", 0.0008, 0.0848, 0.8278], ["O", 0.4431, 0.385, 0.7647], ["O", 0.156, 0.3337, 0.6287], ["O", 0.7432, 0.0629, 0.7926], ["O", 0.1872, 0.335, 0.9639], ["Ba", 0.9708, 0.7677, 0.8727], ["O", 0.8104, 0.6505, 0.9652], ["O", 0.3635, 0.7011, 0.6233], ["O", 0.7107, 0.8116, 0.733], ["O", 0.5204, 0.4941, 0.6244], ["Ta", 0.6754, 0.1897, 0.8885], ["O", 0.2177, 0.9021, 0.8499], ["O", 0.818, 0.3205, 0.9163], ["O", 0.9744, 0.8771, 0.7222], ["O", 0.8119, 0.2492, 0.8581], ["O", 0.6012, 0.2428, 0.8234], ["Ta", 0.3542, 0.1584, 0.6615], ["O", 0.3382, 0.1619, 0.6224], ["Ta", 0.5439, 0.3122, 0.7876], ["O", 0.6735, 0.83, 0.6214], ["O", 0.9611, 0.3238, 0.8095], ["Ta", 0.8228, 0.0147, 0.935], ["Ba", 0.7675, 0.3197, 0.721], ["O", 0.5029, 0.5272, 0.9656], ["Ta", 0.8399, 0.4766, 0.9379], ["O", 0.2083, 0.8728, 0.7631], ["Ba", 0.9361, 0.74, 0.7723], ["Ta", 0.4025, 0.8608, 0.6497], ["Ta", 0.0598, 0.6219, 0.657], ["Ta", 0.1725, 0.1502, 0.9381], ["O", 0.9607, 0.9937, 0.6256], ["O", 0.8018, 0.8324, 0.9173], ["O", 0.5222, 0.1704, 0.7567], ["Ta", 0.8633, 0.7114, 0.6966], ["O", 0.1974, 0.8571, 0.9638], ["O", 0.0391, 0.4391, 0.672], ["O", 0.4691, 0.4903, 0.8728], ["O", 0.4934, 0.0042, 0.9645], ["O", 0.4183, 0.9261, 0.8111], ["Ba", 0.4298, 0.7461, 0.8703], ["Ta", 0.8997, 0.0095, 0.7173], ["O", 0.3616, 0.1998, 0.8624], ["O", 0.3646, 0.9966, 0.6726], ["Ta", 0.9569, 0.1461, 0.7955], ["O", 0.8293, 0.885, 0.6808], ["O", 0.9051, 0.9909, 0.7665], ["Ta", 0.45, 0.5442, 0.7903], ["O", 0.7032, 0.0334, 0.9089], ["O", 0.2, 0.1781, 0.6725], ["O", 0.3424, 0.5523, 0.7549], ["O", 0.9841, 0.4999, 0.9652], ["Ba", 0.1622, 0.3263, 0.8581], ["O", 0.216, 0.5094, 0.9056], ["Ta", 0.317, 0.5116, 0.9364], ["O", 0.5214, 0.0349, 0.8648], ["O", 0.0049, 0.5198, 0.6219], ["O", 0.6554, 0.4997, 0.9195], ["Ta", 0.675, 0.9143, 0.7637]]}, "definitions": "The barrier for holes is the channel's valence edge less the insulator's, and that for electrons is the insulator's conduction edge less the channel's. By our own rule, the glass's valence edge passes over one filled level for every 20 anions, which in oxides usually puts it 0.2 to 0.7 eV under the highest, and with nitrogen can put it further. Its conduction edge passes over up to as many empty levels that are spread over fewer than ten atoms.", "run_times": ["r²SCAN and HSE06 on the channel's crystal (8 atoms): 8 s on 16 vCPUs (Intel Xeon).", "melt, quench and vibrations of the glass with PET-MAD, 6 runs (96 atoms): 2,279 to 2,693 s each on 4 vCPUs (AMD EPYC).", "r²SCAN relaxation of the glass in the DFT code, 6 runs (96 atoms): 522 to 779 s each on 16 vCPUs (AMD EPYC, Intel Xeon).", "levels of the glass in the DFT code, once with HSE06 and twice with dielectric-dependent PBE0, 6 runs (96 atoms): 203 to 395 s each on 16 vCPUs (AMD EPYC).", "melt and quench of the insulator on the channel with PET-MAD, 10 runs (276 atoms): 1,232 to 2,507 s each on 16 vCPUs (AMD EPYC).", "r²SCAN relaxation of the stack in the DFT code, 10 runs (372 atoms): 193 to 545 s each on 16 vCPUs (AMD EPYC, Intel Xeon)."]}